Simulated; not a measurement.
{"formula": "K2Mg3F8", "space_group": "C2/m", "property": "effective masses", "method": {"name": "r²SCAN without spin–orbit coupling or phonons, as the bare bands' conductivity masses, averaged over each edge's carriers at 300 K", "program": "The DFT code and BoltzTraP2 26.3.1", "known_error": "We have no test on bands as narrow as its holes', whose masses depend strongly on the functional, and whose real carriers often hop as small polarons, while in our tests the electrons' masses of 12 semiconductors were 8% off HSE06's."}, "notes": ["A carrier's mass is the harmonic mean over directions.", "The distance to the next band is the least at one k-point, among the states within 0.1 eV of the edge.", "Values are capped at 50 mₑ. A heavier mass is only rough, and the interpolation's noise can make it far too light.", "Coordinates of k are in the reciprocal axes of the conventional cell.", "The remaining notes are on the crystal's structure and ground state.", "The gap of a halide in r²SCAN is typically 25 to 35% too narrow, by our tests."], "caution": "Some of these results are doubtful; see the notes after them.", "values": {"electron_mass_mₑ": 0.6, "electron_masses_by_direction_mₑ": {"along b": 0.58, "along c": 0.6, "normal to the bc plane": 0.63}, "electron_density_of_states_mass_mₑ": 0.6, "effective_density_of_conduction_states_at_300_K_per_cm3": 1.2e+19, "conduction_bottom_at": "Γ", "distance_to_the_next_conduction_band_eV": 3.0, "hole_mass_mₑ": 17, "hole_masses_by_direction_mₑ": {"along b": 7.1, "along a": 35, "normal to the ab plane": "over 50"}, "hole_density_of_states_mass_mₑ": 26, "effective_density_of_valence_states_at_300_K_per_cm3": 3.3e+21, "valence_top_at": "zone-boundary point k = (1, 0, −0.5)", "distance_to_the_next_valence_band_eV": 0.0}, "structure": {"cell": {"a": 12.355, "b": 6.202, "c": 5.255, "beta": 108.95}, "sites": [["K", "4i", 0.2746, 0, 0.8317], ["Mg", "2a", 0, 0, 0], ["Mg", "4h", 0, 0.2596, 0.5], ["F", "4i", 0.0874, 0, 0.4004], ["F", "4i", 0.4013, 0, 0.5335], ["F", "8j", 0.0896, 0.2177, 0.882]], "relaxed_in": "r²SCAN", "starting_structure": "a calculated one from the Alexandria database"}, "ground_state": {"method": "r²SCAN", "program": "dft", "energy_above_hull_meV_per_atom": 73, "magnetic_order": "none"}, "notes_on_the_results": {"notes": ["Holes, whose edge lies at the zone-boundary point k = (1, 0, −0.5): 7.06 mₑ along b, 35.0 along a and 120 normal to the ab plane, with a harmonic mean of 16.8. Their density-of-states mass, with all bands and valleys, is 26.1 mₑ. At the edge's own wavevector, the next band lies 0.11 eV lower. Among the states within 0.1 eV of the edge, that vertical distance falls to zero.", "HSE06 puts the valence top at zone-boundary point k = (0.5, 0.5, −0.5), so the holes' masses may differ from these."]}, "run_times": {"this_property": ["r²SCAN single point with band energies, 5 runs (13 atoms, 48 k-points): from 8 s (bands at 80 k-points) to 13 s (bands at 320 k-points) on 16 vCPUs (Intel Xeon), summing to 58 s.", "BoltzTraP2, band interpolation and Boltzmann transport (13 atoms, 8 bands, 561 irreducible k-points): 8 s on 4 vCPUs (AMD EPYC).", "Together these used 16 vCPU-minutes."]}}